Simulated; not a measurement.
{"formula": "K2LiSbO4", "space_group": "I-4", "property": "Mössbauer parameters", "of": {"nucleus": "121Sb"}, "method": {"name": "r²SCAN", "program": "dft", "known_error": "In our tests its isomer shifts missed 16 measured ones by 0.5 mm/s on average, and its quadrupole couplings missed 83 measured ones of various elements, three of them Sb's, by 10% in the median."}, "notes": ["The parameters are for atoms at rest. Velocities are for the γ ray of 37.13 keV. The coupling is eQVzz, for the ground level's tabulated quadrupole moment Q of −543 mb (Stone, IAEA, INDC(NDS)-0833, 2021).", "The isomer shift is against InSb, from the density at the nucleus by a straight line that is fitted to the measured shifts of 16 sites. In our tests that line put InSb itself at +0.47 mm/s, and not at zero. How well it ranks similar crystals hasn't been tested.", "Spin–orbit coupling is left out, which can move the gradients at and beside Sb. In our tests it moved some heavy elements' by next to nothing, and Bi's in Bi₂Se₃ by over half.", "The remaining notes are on the crystal's structure and ground state.", "The gap in r²SCAN is typically 20 to 30% too narrow, by our tests."], "values": {"sites": {"Sb": {"isomer_shift_mm_per_s": 6.08, "quadrupole_coupling_mm_per_s": -1.62, "Vzz_1e21_V_per_m2": 3.7, "asymmetry": 0, "Vzz_axis": "along c"}}}, "structure": {"cell": {"a": 5.862, "c": 7.554}, "sites": [["K", "2a", 0, 0, 0], ["K", "2c", 0, 0.5, 0.25], ["Li", "2b", 0, 0, 0.5], ["Sb", "2d", 0, 0.5, 0.75], ["O", "8g", 0.1419, 0.2695, 0.6149]], "relaxed_in": "r²SCAN", "starting_structure": "a calculated one from the Alexandria database"}, "ground_state": {"method": "r²SCAN", "program": "dft", "energy_above_hull_meV_per_atom": 41, "magnetic_order": "none"}, "notes_on_the_results": {"notes": ["By Löwdin's projections, Sb's valence shell holds 1.04 s and 1.92 p electrons, of which the p orbital along the axis of Vzz holds 0.65 electrons, and the two across it 0.63 each on average. These counts move charge from anions to cations, so they compare only between sites with like neighbours, and to about 0.03 electron. In our tests an imbalance of under 0.2 electron followed the gradient poorly. In a few test crystals an s electron was worth about −19 mm/s of shift, and a p electron +1."]}, "run_times": {"this_property": ["r²SCAN single point with electric field gradients (8 atoms, 7×7×7 k-mesh): 9 s on 4 vCPUs (Intel Xeon).", "r²SCAN single point (8 atoms, 7×7×7 k-mesh): 9 s on 4 vCPUs (Intel Xeon).", "Together these used 72 vCPU-seconds."]}}